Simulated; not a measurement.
{"material": "amorphous SiO₂/largely crystalline HfO₂ with an oxide layer of 75% Ga and 25% Al", "family": "dipole layers between amorphous silica and largely crystalline hafnia", "design": {"dopant": "Al", "codopant": "Ga", "share": 75}, "added_cations_1e14_per_cm2": {"Al": 1.81, "Ga": 5.44}, "method": "Learned potentials made this structure. NEP89 quenched the two films, and PET-MAD relaxed them, and then, with every mass set to 25 u, melted the middle of the stack at 5000 K, held it at 3200 K for 4.5 ps, cooled it to 1400 K in 9 ps and then to 100 K, and relaxed it. r²SCAN at 500 eV (PAW, Γ point, dipole correction) then relaxed it for up to 12 steps, towards 0.12 eV/Å. Atoms tagged 0 stayed where the potentials put them, and those tagged 2 moved as one body. The undoped stacks' and crystalline oxides' values were calculated beforehand in the DFT code, with the same PAW files. A threshold shift is the vacuum step of a blank, which is the same stack with a layer of HfO₂, less this stack's.", "check_against_measurements": "This method missed its check: for six elements, differences between mean shifts were 0.32 V off, where 0.25 was allowed and predicting no change gives 0.44. That supports a large change's direction, and not its size. The other quantities are unchecked. Measured with Al alone, in other stacks: +40 mV for each 10¹⁴/cm² (Suarez-Segovia et al., IEEE Electron Device Letters), and +0.12 V for 0.56 nm of its oxide (Zheng et al., IEEE Transactions on Electron Devices, 2022). No measured shift was compared for Ga.", "limits": "There is no silicon channel, gate metal or fixed charge, and the layer was put at the interface by hand. The potentials have no explicit long-range electrostatics. PET-MAD's energies favour large dipoles more than r²SCAN's do, so it probably exaggerates differences between layers. The slab's free faces can set its gap. The melt's height is fixed by an assumed volume for each oxide, which the added thickness mostly repeats.", "note": "This is one small glass. Its step scatters from glass to glass by 0.6 to 1.2 V, depending on the layer, so only the mean of many is a prediction. A state's shares are as the DFT code divides it among the atoms, and another division would give other shares.", "zero_of_the_shifts": "The blank only adds HfO₂ to HfO₂, which should shift nothing, yet its vacuum step lies 0.26 ± 0.05 V from that of the stack with no layer, for an unknown cause. So the zero of these shifts is unsure by about that much, and those from the blank were mostly more negative than the measured ones.", "threshold_shift_of_all_cells_V": {"mean": 0.098, "standard_error": 0.073, "cells": 128, "mean_from_the_stack_with_no_layer": 0.363}, "r2SCAN": {"vacuum_step_hafnia_less_silica_eV": -1.391, "slab_gap_eV": 4.114, "highest_filled_state_shares": {"O": 0.95, "Si": 0.0, "Hf": 0.04, "Ga": 0.0, "Al": 0.0}, "lowest_empty_state_shares": {"O": 0.58, "Si": 0.06, "Hf": 0.14, "Ga": 0.22, "Al": 0.01}, "threshold_shift_V": 0.101, "largest_force_left_eV_per_angstrom": 0.118, "dopants": {"Al": {"effective_coordination_number": 5.25, "oxygen_bond_angstrom": 1.892, "share_of_its_oxygens_on_Si": 0.0, "share_of_its_oxygens_on_Hf": 1.0}, "Ga": {"effective_coordination_number": 4.09, "oxygen_bond_angstrom": 1.867, "share_of_its_oxygens_on_Si": 0.25, "share_of_its_oxygens_on_Hf": 0.7}}, "Si_O_Si_bridges": 43, "oxygens_on_one_Si": 10, "O_O_bonds": 0}, "structure_from_the_learned_potentials": {"cell_angstrom": [10.5, 10.5, 29.0], "elements": "O Si O Si O O O Si Si Si Si O O O O O O O Si O O O O O O O O Si Si O O O Si Si Si Si O O O O O Si O Si Si O O Si O O O Si Si Si O O Si O O O O O O O O O O Si Si O O Si O O O Hf Hf O O O O Hf Hf O O Hf O O O Hf Hf O Hf O O O O O O Hf Hf Hf O Hf Hf O O O O O O O O O Hf Hf Hf O O O O Hf Hf O O O Hf O O Hf O Hf Hf O Hf O O O O Hf O O O O Ga O Ga O Ga O Al O O Ga O Ga Al O O Ga O O O O", "tags": "00011100100010000111001100100010110000110000111000011111110011111011111012211122112222122111112111222211121111111112222122222211112121212212222211111111111111111111", "positions_angstrom": [[5.39, 8.342, 6.073], [2.246, 3.444, 6.157], [2.34, 6.485, 8.141], [3.55, 8.849, 11.074], [8.795, 4.89, 10.862], [5.944, 1.101, 12.48], [1.194, 2.421, 5.439], [0.856, 8.887, 6.655], [7.382, 4.352, 10.28], [4.861, 2.137, 6.771], [2.404, 6.354, 6.512], [0.125, 1.775, 7.764], [9.627, 9.172, 10.721], [1.341, 10.381, 6.218], [5.27, 7.155, 8.388], [6.27, 3.005, 6.783], [5.158, 4.375, 8.632], [4.283, 2.664, 10.747], [2.262, 1.105, 11.183], [7.476, 4.386, 13.544], [3.773, 2.955, 5.864], [7.704, 4.504, 8.667], [10.373, 10.064, 13.693], [5.33, 5.962, 13.865], [3.962, 6.274, 6.143], [1.108, 8.76, 8.253], [2.518, 7.83, 10.368], [6.443, 4.4, 7.636], [5.823, 9.786, 6.687], [7.312, 9.922, 6.098], [8.756, 1.36, 12.548], [1.628, 7.661, 5.917], [6.018, 4.796, 12.942], [7.424, 0.449, 12.215], [0.986, 2.712, 8.744], [5.941, 8.342, 9.244], [6.418, 5.698, 6.644], [5.719, 9.681, 8.315], [0.772, 0.773, 11.708], [1.661, 8.439, 15.512], [4.353, 1.982, 8.323], [0.433, 1.247, 6.261], [5.031, 0.62, 6.213], [8.786, 10.09, 6.65], [0.368, 5.844, 13.322], [5.077, 8.54, 10.607], [3.363, 8.618, 12.658], [1.553, 7.498, 9.154], [9.752, 8.802, 6.387], [9.444, 0.815, 5.799], [1.853, 4.984, 5.822], [4.685, 2.15, 12.239], [10.353, 5.132, 10.427], [8.417, 4.412, 14.859], [3.186, 1.544, 12.516], [4.452, 3.988, 15.587], [10.326, 1.075, 12.967], [7.465, 0.072, 10.641], [0.121, 3.906, 9.392], [8.699, 10.322, 8.266], [7.53, 8.224, 9.485], [6.324, 5.089, 11.34], [5.042, 3.489, 13.043], [0.303, 6.556, 9.746], [1.853, 2.013, 9.91], [2.088, 3.343, 7.756], [10.334, 7.343, 13.088], [8.416, 9.6, 9.728], [5.118, 2.926, 9.428], [6.66, 2.849, 10.103], [7.763, 9.567, 13.15], [5.295, 6.881, 6.787], [9.852, 5.138, 14.4], [7.768, 0.603, 23.557], [7.44, 9.353, 21.743], [2.282, 7.465, 17.65], [4.605, 2.451, 19.482], [3.666, 4.379, 19.292], [10.209, 0.608, 23.506], [4.912, 9.359, 21.547], [1.047, 0.754, 16.278], [3.125, 7.761, 14.39], [1.078, 4.103, 22.032], [2.517, 4.102, 23.559], [4.958, 7.608, 23.505], [8.914, 5.853, 23.132], [8.839, 0.339, 19.066], [7.768, 4.103, 23.561], [2.191, 2.353, 21.744], [9.707, 2.418, 19.431], [5.856, 6.42, 15.874], [1.946, 5.929, 13.959], [7.431, 4.595, 18.282], [0.891, 0.617, 19.787], [2.518, 0.602, 23.558], [1.711, 3.894, 16.104], [5.943, 7.496, 19.994], [5.975, 9.521, 17.961], [7.44, 2.354, 21.745], [3.663, 5.852, 23.133], [3.664, 9.351, 23.132], [6.328, 4.104, 22.033], [9.14, 9.737, 16.196], [10.206, 5.743, 19.451], [10.279, 9.515, 19.45], [2.19, 9.353, 21.744], [8.701, 6.139, 18.293], [0.478, 7.614, 19.911], [6.082, 4.187, 19.868], [0.879, 4.018, 19.953], [2.988, 2.408, 17.983], [3.845, 0.7, 16.267], [8.12, 2.6, 18.089], [4.74, 8.462, 15.293], [2.412, 0.365, 17.877], [1.077, 0.603, 22.033], [8.914, 2.354, 23.134], [10.209, 4.108, 23.502], [10.163, 2.36, 21.548], [1.059, 9.17, 17.942], [7.769, 7.603, 23.558], [1.078, 7.603, 22.03], [8.913, 9.353, 23.133], [2.518, 7.602, 23.556], [10.162, 9.362, 21.546], [10.162, 5.862, 21.547], [0.286, 2.58, 15.838], [0.466, 2.186, 13.881], [6.218, 0.89, 19.854], [4.737, 9.009, 19.43], [2.19, 5.852, 21.744], [7.105, 0.809, 18.024], [6.328, 7.603, 22.032], [0.569, 5.055, 11.907], [6.327, 0.602, 22.032], [8.895, 3.012, 15.47], [7.441, 5.852, 21.746], [10.209, 7.608, 23.503], [8.839, 4.185, 19.826], [3.663, 2.352, 23.134], [4.913, 2.359, 21.55], [4.958, 4.107, 23.505], [4.959, 0.605, 23.504], [4.912, 5.862, 21.548], [2.907, 4.875, 15.249], [3.569, 7.226, 19.174], [1.99, 3.998, 18.385], [3.086, 10.327, 10.621], [7.662, 9.41, 15.181], [5.643, 2.325, 17.733], [4.86, 5.828, 19.553], [3.557, 9.166, 17.592], [7.219, 7.695, 15.529], [4.281, 2.46, 16.473], [7.446, 5.019, 16.049], [0.309, 9.705, 15.559], [5.004, 9.817, 16.408], [3.701, 0.468, 19.463], [0.334, 2.814, 17.894], [9.533, 8.822, 12.501], [3.421, 6.473, 16.141], [1.258, 5.765, 18.024], [5.746, 5.826, 17.859], [6.538, 0.2, 15.909]]}, "structure_after_r2SCAN": {"cell_angstrom": [10.5, 10.5, 29.0], "elements": "O Si O Si O O O Si Si Si Si O O O O O O O Si O O O O O O O O Si Si O O O Si Si Si Si O O O O O Si O Si Si O O Si O O O Si Si Si O O Si O O O O O O O O O O Si Si O O Si O O O Hf Hf O O O O Hf Hf O O Hf O O O Hf Hf O Hf O O O O O O Hf Hf Hf O Hf Hf O O O O O O O O O Hf Hf Hf O O O O Hf Hf O O O Hf O O Hf O Hf Hf O Hf O O O O Hf O O O O Ga O Ga O Ga O Al O O Ga O Ga Al O O Ga O O O O", "tags": "00011100100010000111001100100010110000110000111000011111110011111011111012211122112222122111112111222211121111111112222122222211112121212212222211111111111111111111", "positions_angstrom": [[5.39, 8.342, 6.073], [2.246, 3.444, 6.157], [2.34, 6.485, 8.141], [3.558, 8.91, 11.005], [8.772, 4.904, 10.844], [5.929, 1.17, 12.412], [1.194, 2.421, 5.439], [0.856, 8.887, 6.655], [7.361, 4.37, 10.265], [4.861, 2.137, 6.771], [2.404, 6.354, 6.512], [0.125, 1.775, 7.764], [9.575, 9.197, 10.716], [1.341, 10.381, 6.218], [5.27, 7.155, 8.388], [6.27, 3.005, 6.783], [5.158, 4.375, 8.632], [4.233, 2.732, 10.72], [2.284, 1.088, 11.146], [7.419, 4.551, 13.392], [3.773, 2.955, 5.864], [7.704, 4.504, 8.667], [10.239, 10.123, 13.663], [5.212, 6.07, 13.692], [3.962, 6.274, 6.143], [1.108, 8.76, 8.253], [2.522, 7.862, 10.353], [6.443, 4.4, 7.636], [5.823, 9.786, 6.687], [7.312, 9.922, 6.098], [8.757, 1.37, 12.341], [1.628, 7.661, 5.917], [5.935, 4.896, 12.82], [7.383, 0.492, 12.114], [0.986, 2.712, 8.744], [5.941, 8.342, 9.244], [6.418, 5.698, 6.644], [5.719, 9.681, 8.315], [0.836, 0.615, 11.675], [1.559, 8.583, 15.358], [4.353, 1.982, 8.323], [0.433, 1.247, 6.261], [5.031, 0.62, 6.213], [8.786, 10.09, 6.65], [0.289, 5.887, 13.27], [5.086, 8.535, 10.607], [3.316, 8.794, 12.585], [1.553, 7.498, 9.154], [9.752, 8.802, 6.387], [9.444, 0.815, 5.799], [1.853, 4.984, 5.822], [4.663, 2.202, 12.195], [10.333, 5.139, 10.406], [8.312, 4.453, 14.728], [3.191, 1.54, 12.482], [4.412, 4.171, 15.453], [10.305, 1.07, 12.826], [7.37, 0.053, 10.559], [0.121, 3.906, 9.392], [8.699, 10.322, 8.266], [7.53, 8.202, 9.453], [6.257, 5.164, 11.221], [5.021, 3.552, 12.978], [0.297, 6.565, 9.734], [1.82, 2.041, 9.935], [2.088, 3.343, 7.756], [10.149, 7.338, 13.052], [8.383, 9.594, 9.704], [5.107, 2.934, 9.423], [6.641, 2.86, 10.116], [7.682, 9.635, 13.078], [5.295, 6.881, 6.787], [9.837, 5.093, 14.369], [7.62, 0.778, 23.295], [7.292, 9.528, 21.482], [2.135, 7.624, 17.464], [4.462, 2.611, 19.233], [3.525, 4.546, 19.012], [10.061, 0.782, 23.244], [4.764, 9.534, 21.285], [0.892, 0.949, 16.097], [3.022, 7.9, 14.267], [0.93, 4.278, 21.77], [2.37, 4.276, 23.297], [4.811, 7.782, 23.244], [8.766, 6.028, 22.87], [8.689, 0.545, 18.864], [7.62, 4.278, 23.299], [2.043, 2.528, 21.482], [9.568, 2.592, 19.176], [5.755, 6.56, 15.693], [1.866, 6.077, 13.849], [7.31, 4.773, 18.086], [0.736, 0.778, 19.51], [2.37, 0.777, 23.296], [1.693, 3.982, 15.876], [5.818, 7.67, 19.742], [5.85, 9.68, 17.74], [7.292, 2.529, 21.483], [3.515, 6.027, 22.871], [3.516, 9.526, 22.87], [6.18, 4.279, 21.772], [9.008, 9.783, 16.177], [10.081, 5.918, 19.194], [10.106, 9.689, 19.178], [2.042, 9.528, 21.482], [8.56, 6.346, 18.082], [0.383, 7.79, 19.63], [5.929, 4.347, 19.63], [0.755, 4.186, 19.696], [2.851, 2.546, 17.755], [3.724, 0.833, 16.025], [7.966, 2.782, 17.879], [4.683, 8.548, 15.15], [2.286, 0.524, 17.664], [0.929, 0.778, 21.771], [8.766, 2.528, 22.872], [10.061, 4.283, 23.241], [10.015, 2.535, 21.286], [0.905, 9.348, 17.677], [7.621, 7.778, 23.296], [0.93, 7.778, 21.768], [8.766, 9.528, 22.871], [2.37, 7.776, 23.294], [10.014, 9.537, 21.285], [10.014, 6.036, 21.285], [0.178, 2.761, 15.576], [0.42, 2.264, 13.651], [6.071, 1.053, 19.611], [4.605, 9.172, 19.193], [2.042, 6.026, 21.482], [6.977, 0.98, 17.786], [6.18, 7.778, 21.77], [0.539, 5.075, 11.883], [6.179, 0.777, 21.77], [8.724, 2.989, 15.235], [7.293, 6.027, 21.484], [10.061, 7.783, 23.241], [8.719, 4.365, 19.591], [3.515, 2.527, 22.872], [4.765, 2.533, 21.288], [4.81, 4.282, 23.243], [4.811, 0.779, 23.242], [4.764, 6.036, 21.287], [2.87, 5.036, 15.095], [3.434, 7.386, 18.969], [1.847, 4.152, 18.112], [3.157, 10.386, 10.494], [7.565, 9.487, 15.087], [5.499, 2.448, 17.493], [4.71, 5.993, 19.317], [3.419, 9.322, 17.381], [7.191, 7.746, 15.32], [4.148, 2.594, 16.228], [7.354, 5.091, 15.899], [0.182, 9.826, 15.539], [4.885, 9.962, 16.2], [3.556, 0.629, 19.246], [0.158, 3.045, 17.622], [9.418, 8.855, 12.488], [3.33, 6.625, 16.003], [1.114, 5.915, 17.748], [5.627, 6.005, 17.656], [6.437, 0.322, 15.696]]}, "run_times": ["melt and quench of 2 cells with the learned potential PET-MAD, 64 runs (164 atoms): 2,758 to 4,999 s each on 4 vCPUs (AMD EPYC, Intel Xeon).", "r²SCAN relaxation, 128 runs (164 atoms): 114 to 558 s each on 16 vCPUs (AMD EPYC, Intel Xeon).", "HSE06 single point, 4 runs (164 atoms): 427 to 525 s each on 16 vCPUs (AMD EPYC)."]}